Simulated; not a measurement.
{"formula": "V2MnIr2CuGa2", "space_group": "P-4m2", "property": "orbital make-up of the electronic states", "method": {"name": "r²SCAN, with Löwdin's projections of the states", "program": "our DFT code", "known_error": "In our tests on 61 crystals, our DFT code and VASP agreed within 0.05 eV on a centre and 1 point on a share nine times in ten, but another choice of orbitals often changes a share by 10 to 60% of itself, and typically moves a centre by 0.1 eV, or by 0.3 for an early metal's d and 0.7 for a metal's p."}, "notes": ["Our DFT code projects the states on free atoms' orbitals, made orthogonal by Löwdin's method, and our own script averages over energy, so counts and shares are approximate.", "A shell's centre is the mean energy of the middle 80% of its filled states, over all its element's atoms, and its marks are the means around their 10% and 90% points. Its count includes its share of the bonds, so a formally empty shell has one too.", "Energies are from the Fermi level, and states are counted down to −12 eV, or −17 for V 3d, Ga 4s and Ga 4p. A shell may have gaps between its marks, so its centre is a mean and needn't be a level. Weight in a distant band can pull a mark far out, and the centre too.", "Densities of states are of both spins, and are converged to about 5%, except beside narrow peaks and in dips. Those at the Fermi level are averaged over about 0.1 eV, so beside a steep edge they take in its tail.", "The rest of the states lies in shells that aren't named, such as most elements' outer s, or in no orbital, as between the atoms. Most metals' empty p shells aren't projected on, so their neighbours' counts and shares take in part of that weight.", "These states are calculated without spin–orbit coupling, which would split Ir 5d.", "The remaining notes are on the crystal's structure and ground state.", "r²SCAN can give a metal moments that are too large, or that the real one lacks, and can choose the wrong order."], "structure": {"cell": {"a": 4.251, "c": 5.963}, "sites": [["V", "2g", 0, 0.5, 0.2464], ["Mn", "1a", 0, 0, 0], ["Ir", "1b", 0.5, 0.5, 0], ["Ir", "1d", 0, 0, 0.5], ["Cu", "1c", 0.5, 0.5, 0.5], ["Ga", "2g", 0, 0.5, 0.7437]], "relaxed_in": "r²SCAN", "starting_structure": "a calculated one from the Open Quantum Materials Database"}, "values": {"filled_shells": {"V 3d": {"electrons_per_atom": 3.9, "centre_eV": -2.42, "lower_mark_eV": -5.3, "upper_mark_eV": -0.5}, "Mn 3d": {"electrons_per_atom": 5.7, "centre_eV": -2.62, "lower_mark_eV": -4.7, "upper_mark_eV": -0.7}, "Ir 5d": {"electrons_per_atom": 8.0, "centre_eV": -3.82, "lower_mark_eV": -5.7, "upper_mark_eV": -1.8}, "Cu 3d": {"electrons_per_atom": 9.7, "centre_eV": -3.55, "lower_mark_eV": -4.8, "upper_mark_eV": -2.1}, "Ga 4s": {"electrons_per_atom": 1.2, "centre_eV": -8.22, "lower_mark_eV": -10.0, "upper_mark_eV": -3.4}, "Ga 4p": {"electrons_per_atom": 2.7, "centre_eV": -4.32, "lower_mark_eV": -6.9, "upper_mark_eV": -1.1}}, "states_at_the_fermi_level_per_eV_per_atom": 0.36, "mean_states_per_eV_per_atom_in_ranges_from_the_fermi_level": {"−1.5 to 0 eV": 0.62, "−0.3 to 0 eV": 0.46, "0 to 0.3 eV": 0.55, "0 to 1.5 eV": 1.04}, "shares_at_the_fermi_level_percent": {"V 3d": 53, "Mn 3d": 17, "Ir 5d": 15, "Ga 4p": 6, "Cu 3d": 2, "Ga 4s": 1, "the rest": 6}, "states_at_the_fermi_level_per_eV_per_atom_of_its_element": {"V 3d": 0.76, "Mn 3d": 0.51, "Ir 5d": 0.22, "Cu 3d": 0.054, "Ga 4s": 0.012, "Ga 4p": 0.09}}, "ground_state": {"method": "r²SCAN", "program": "our DFT code", "energy_above_hull_meV_per_atom": 74, "magnetic_order": "antiferromagnetic"}, "notes_on_the_results": {"notes": ["Within 1.5 eV of the Fermi level the density of states, per eV and atom and averaged over about 0.1 eV, is highest (1.67) at +1.15 eV. It stays above half of that from +0.48 to +1.33 eV. Within 1.5 eV of the Fermi level it is lowest (0.35) at +0.05 eV."]}, "run_times": {"this_property": ["Our DFT code, r²SCAN single point with density of states (16 atoms, 6×6×6 k-mesh, 11×11×11 k-mesh for the density of states, spin-polarised): 2.2 min on 16 vCPUs (AMD EPYC)."]}}